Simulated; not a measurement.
{"formula": "CaPtSbO6", "space_group": "P-31c", "property": "a calculation that gave no result", "of": {"calculation": "the phonons' Boltzmann equation", "settings": {"functional": "r2SCAN", "temperature": 300, "grain": 100}}, "method": {"name": "the phonons' Boltzmann equation, for the crystal as relaxed in r²SCAN", "program": "dft"}, "notes": ["The remaining notes are on the crystal's structure and ground state.", "Without a U, r²SCAN can turn an insulating oxide or halide with moments into a metal.", "r²SCAN can give a metal moments that are too large, or that the real one lacks, and can choose the wrong order."], "caution": "The crystal's structure or ground state is in some doubt; see the notes after the results.", "structure": {"cell": {"a": 5.244, "c": 9.932}, "sites": [["Ca", "2b", 0, 0, 0], ["Pt", "2c", "1/3", "2/3", 0.25], ["Sb", "2d", "2/3", "1/3", 0.25], ["O", "12i", 0.0025, 0.3634, 0.1423]], "relaxed_in": "r²SCAN", "starting_structure": "a calculated one from the Alexandria database"}, "ground_state": {"method": "r²SCAN", "program": "dft", "energy_above_hull_meV_per_atom": 59, "magnetic_order": "ferromagnetic"}, "notes_on_the_results": {"notes": ["The conductivity isn't settled, since in 2 of the first 2 pairs of displaced supercells the electrons settled with other magnetic moments than the crystal's at rest. The supercells have other k-points and another smearing than the ground state, which can change a metal's moments too.", "The remaining notes are on the crystal's structure and ground state.", "The Pt ions lie on a symmetry axis and, by a rough count from the net moment, may have their d level partly filled. Uniform strains that split it led to no clearly lower state, but no run started from a Jahn–Teller distortion that alternates from ion to ion. So r²SCAN could have missed a gap that needs such a distortion, or an order of the orbitals or charges.", "Spin–orbit coupling takes the ground state's density of states at the Fermi level from 0.49 to 0.60 per eV per atom."]}, "run_times": {"this_calculation": ["Drawing of randomly displaced supercells: 2 s on 4 vCPUs (AMD EPYC).", "r²SCAN single point, 4 runs (spin-polarised): from 40 s (54 atoms, 3×3×3 k-mesh) to 82 s (90 atoms, 18 k-points) on 16 vCPUs (AMD EPYC), summing to 3.7 min.", "Together these used 59 vCPU-minutes."]}}